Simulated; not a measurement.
{"formula": "BaSrSnSe4", "space_group": "Ama2", "property": "dielectric response", "method": {"name": "r²SCAN perturbation theory for the field, and r²SCAN+rVV10 finite displacements for the vibrations, at 0 K", "program": "dft", "known_error": "In our tests against measurements, in r²SCAN, electronic permittivities of main-group and closed-shell compounds were typically 4% too high (65 crystals)."}, "notes": ["The indices and the reflectance, at normal incidence, hold well below the gap and above the vibrations, and the polarisability is by Clausius and Mossotti's relation. A single permittivity is a mean over directions, and the single index and the reflectance follow from the mean electronic permittivity. The principal indices are listed lowest first, and the birefringence is their spread.", "Tensors have x along a and y in the plane of a and b, and a Born tensor is that of the atom at its site's listed position, with a row for each direction of the field. An element's sites are numbered in the structure's order.", "The listed frequencies are harmonic, at Γ and transverse, with each degenerate set given once, and a negative one is imaginary. Stability away from Γ wasn't calculated.", "The values leave out spin–orbit coupling.", "The remaining notes are on the crystal's structure and ground state.", "The gap in r²SCAN+rVV10 is typically 20 to 30% too narrow, by our tests.", "With spin–orbit coupling a gap in r²SCAN+rVV10 is usually too narrow, so it needn't be nearer the real one than the gap without."], "values": {"static_permittivity": null, "electronic_permittivity": 5.43, "ionic_permittivity": null, "refractive_index": 2.33, "principal_refractive_indices": [2.292, 2.326, 2.371], "birefringence": 0.079, "reflectance_below_the_gap": 0.159, "electronic_polarisability_Å3_per_formula_unit": 32.1, "static_permittivity_tensor": null, "electronic_permittivity_tensor": [[5.41, 0, 0], [0, 5.25, 0], [0, 0, 5.62]], "born_charges_e": [{"site": "Ba", "mean": 2.62, "tensor": [[2.92, 0.32, 0], [0.16, 2.64, 0], [0, 0, 2.28]]}, {"site": "Sr", "mean": 2.52, "tensor": [[2.17, 0, 0], [0, 2.24, 0.25], [0, -0.19, 3.15]]}, {"site": "Sn", "mean": 2.85, "tensor": [[2.77, 0, 0], [0, 2.8, 0.01], [0, -0.26, 2.99]]}, {"site": "Se1", "mean": -2.16, "tensor": [[-2.01, 0, 0], [0, -2.11, 0.15], [0, 0.21, -2.37]]}, {"site": "Se2", "mean": -1.9, "tensor": [[-1.64, 0, 0], [0, -2.22, 0.1], [0, 0.12, -1.83]]}, {"site": "Se3", "mean": -1.97, "tensor": [[-2.11, -0.06, 0.18], [-0.03, -1.68, -0.31], [0.02, -0.22, -2.11]]}], "infrared_active_frequencies_cm-1": [43, 47, 50, 64, 65, 66, 72, 77, 82, 96, 97, 97, 107, 110, 111, 114, 115, 118, 119, 126, 136, 152, 177, 180, 192, 194, 219, 222, 230, 246, 247], "permittivity_that_each_adds": null, "other_optical_frequencies_cm-1": [-25, 43, 66, 101, 105, 128, 138, 242], "highest_polar_longitudinal_frequency_cm-1": 256}, "structure": {"cell": {"a": 10.942, "b": 10.936, "c": 7.542}, "sites": [["Ba", "4a", 0, 0, 0], ["Sr", "4b", 0.25, 0.1944, 0.4575], ["Sn", "4b", 0.25, 0.2788, 0.9792], ["Se", "4b", 0.25, 0.0758, 0.8113], ["Se", "4b", 0.25, 0.4396, 0.7395], ["Se", "8c", 0.0605, 0.2785, 0.1739]], "relaxed_in": "r²SCAN+rVV10", "starting_structure": "a calculated one, made by putting other elements into a structure from the Materials Project or the Crystallography Open Database and relaxing it with the learned potential PET-OMat"}, "ground_state": {"method": "r²SCAN+rVV10", "program": "dft", "energy_above_hull_meV_per_atom": 20, "magnetic_order": "none"}, "notes_on_the_results": {"notes": ["The static permittivity is too unsure to count as a result. A vibration at Γ is imaginary, at 25i cm⁻¹, so in r²SCAN+rVV10 the crystal would distort, unless zero-point motion or heat holds it. The ions' response holds only at a minimum. Moving the atoms along the vibration at 25i cm⁻¹ would lower the space group to C2. As calculated, the static permittivity would be 10.7 along a, 11.4 along b and 10.5 along c, with a mean of 10.9.", "The lowest optical vibration's kinetic energy is 52% Sr and 42% Se, and the highest one's 52% Se and 47% Sn.", "By site, the lowest vibration's kinetic energy is 52% Sr and 40% Se3."]}, "run_times": {"this_property": ["r²SCAN+rVV10 finite-difference Γ-point phonons with their ground state (14 atoms, 32 k-points): 2.1 min on 16 vCPUs (AMD EPYC).", "r²SCAN DFPT permittivity and Born charges with their ground state (14 atoms, 32 k-points, further k-points of its own for the field's response): 27 s on 16 vCPUs (AMD EPYC).", "Together these used 41 vCPU-minutes."]}}